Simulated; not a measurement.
{"formula": "Tl2PbHgCl6", "space_group": "R3", "property": "relaxed structure and formation energy", "method": {"name": "r²SCAN+rVV10", "program": "dft"}, "notes": ["A learned potential took the relaxation's first steps, and DFT finished it. No distortion of lower symmetry was looked for, except any that an order of spins or orbitals brings, so the crystal may be unstable against one.", "The values with spin–orbit coupling rest on a further run, with no atom moved. All the others leave it out. In our tests on four compounds of Pb, formation energies lay 0.12 eV per atom below measured enthalpies on average without the coupling, and 0.03 below with it.", "The hull is built from a list of measured and predicted phases of these elements, in the same method. Most of those were relaxed by a learned potential and then loosely by DFT, which in a few left the potential's cell as it was.", "Without spin–orbit coupling, which lowers free atoms of Tl, Pb, Bi and Po, the cohesive energy is too high.", "A label such as Tl1 counts that element's sites, in the structure's order.", "The formation energy is relative to hcp Tl, fcc Pb, solid Hg and Cl₂ molecules.", "Our list of phases has no other structure of this formula, so none was compared.", "Without spin–orbit coupling, the gap in r²SCAN+rVV10 of a halide of Tl or Pb is typically about 10% too narrow.", "With spin–orbit coupling a gap in r²SCAN+rVV10 is usually too narrow, so it needn't be nearer the real one than the gap without."], "structure": {"cell": {"a": 7.638, "c": 17.85}, "sites": [["Tl", "3a", 0, 0, 0], ["Tl", "3a", 0, 0, 0.4963], ["Pb", "3a", 0, 0, 0.7324], ["Hg", "3a", 0, 0, 0.2326], ["Cl", "9b", 0.0798, 0.332, 0.3045], ["Cl", "9b", 0.0906, 0.7283, 0.8067]], "relaxed_in": "r²SCAN+rVV10", "before_relaxation": {"source": "a calculated one from the Alexandria database", "space_group": "R3", "cell": {"a": 7.668, "c": 19.046}, "sites": [["Tl", "3a", 0, 0, 0], ["Tl", "3a", 0, 0, 0.499], ["Pb", "3a", 0, 0, 0.7212], ["Hg", "3a", 0, 0, 0.2216], ["Cl", "9b", 0.0828, 0.3348, 0.2917], ["Cl", "9b", 0.0928, 0.7355, 0.7967]]}}, "values": {"formation_energy_eV_per_atom": -1.14, "energy_above_hull_meV_per_atom": 60, "cohesive_energy_eV_per_atom": 2.78, "band_gap_eV": 2.15, "gap_is_direct": false, "least_direct_gap_eV": 2.75, "density_g_per_cm3": 5.69, "volume_Å3_per_atom": 30.06, "magnetic_order": "none", "formation_energy_with_spin_orbit_eV_per_atom": -1.068, "band_gap_with_spin_orbit_eV": 2.02, "least_direct_gap_with_spin_orbit_eV": 2.61, "dimensions_of_bonding": 3, "is_polar": true, "nearest_neighbours_Å": {"Hg–Cl": 2.63, "Pb–Cl": 2.83, "Tl–Cl": 3.16}, "neighbours": {"Tl1": "6 Cl (3 at 3.20 and 3 at 3.28 Å)", "Tl2": "6 Cl (3 at 3.16 and 3 at 3.42 Å)", "Pb": "6 Cl (3 at 2.83 and 3 at 2.86 Å) [PbCl₆ octahedron, angles 85 to 100°]", "Hg": "6 Cl (3 at 2.63 and 3 at 2.69 Å) [HgCl₆ octahedron, angles 86 to 98°]", "Cl1": "1 Hg at 2.63 Å, 1 Pb at 2.86 Å and 2 Tl at 3.20 and 3.42 Å", "Cl2": "1 Hg at 2.69 Å, 1 Pb at 2.83 Å and 2 Tl at 3.16 and 3.28 Å"}, "lowest_mixture_of_other_formulas": [{"formula": "TlHgCl3", "space_group": "Pnma", "share_of_atoms": 0.417, "formation_energy_eV_per_atom": -1.022, "structure_is_from": "the Materials Project"}, {"formula": "TlPb2Cl5", "space_group": "P2_1/c", "share_of_atoms": 0.4, "formation_energy_eV_per_atom": -1.416, "structure_is_from": "the Materials Project"}, {"formula": "Tl4HgCl6", "space_group": "P4/mnc", "share_of_atoms": 0.183, "formation_energy_eV_per_atom": -1.131, "structure_is_by_analogy": true}], "energy_above_that_mixture_meV_per_atom": 60}, "notes_on_the_results": {"notes": ["Through its 6 Cl, Tl1 shares a face with 1 Hg, edges with 3 Pb, and corners with 6 Tl (Tl–Cl–Tl 108 to 110°) and 3 Hg. Through its 6 Cl, Tl2 shares a face with 1 Pb, edges with 3 Hg, and corners with 6 Tl (Tl–Cl–Tl 108 to 110°) and 3 Pb. Through its 6 Cl, Pb shares a face with 1 Tl, edges with 3 Tl, and corners with 3 Tl and 6 Hg. Through its 6 Cl, Hg shares a face with 1 Tl, edges with 3 Tl, and corners with 3 Tl and 6 Pb.", "No moments survive from a start with parallel spins.", "The band gap is indirect, from the zone-boundary point k = (0, 0.5, 1) to the zone-boundary point k = (0.5, 0, 0.5). The least direct gap lies at a point near k = (0.62, −0.25, 0.47). Here k is in the reciprocal axes of the conventional cell."], "on_the_method": {"known_error": "On compounds with a large volume per atom in our tests, it missed measured formation enthalpies by 0.06 eV per atom and volumes by 1.7% on average. Its competing phases and elements may have used any of our builds. Put on one zero, their energies agreed within 0.13 meV per atom in nine of ten, but about one magnetic run in fifty ended in another state."}}, "run_times": {"relaxation_and_ground_state": ["The learned potential PET-MAD, first guess at the structure, which DFT may not use (10 atoms): 9 s on 4 vCPUs (Intel Xeon).", "r²SCAN+rVV10 single point, 2 runs (10 atoms, 3×3×3 k-mesh): 12 s and 17 s (spin-polarised) on 4 vCPUs (Intel Xeon).", "r²SCAN+rVV10 relaxation (10 atoms, 3×3×3 k-mesh, 7 steps): 25 s on 4 vCPUs (Intel Xeon).", "r²SCAN+rVV10 relaxation (10 atoms, 5×5×5 k-mesh, 2 steps): 8 s on 16 vCPUs (Intel Xeon).", "r²SCAN+rVV10 single point with band energies, 3 runs (10 atoms, 3×3×3 k-mesh): from 15 s (bands at 15 k-points) to 32 s (bands at 42 k-points) on 4 vCPUs (Intel Xeon), summing to 67 s.", "r²SCAN+rVV10+SOC single point with band energies, 2 runs (10 atoms, 3×3×3 k-mesh): 14 s (bands at 9 k-points) and 34 s (with a search for the band edges over many further k-points) on 16 vCPUs (Intel Xeon).", "Together these used 24 vCPU-minutes."]}}